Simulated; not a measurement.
{"material": "amorphous Hf₀.₅Pr₀.₅O₁.₂₇N₀.₃₂ on GaN", "family": "amorphous insulators on GaN and silicon carbide", "design": {"channel": "GaN", "host": "Hf", "guest": "Pr", "share": 0.5, "nitrogen": 0.2}, "what": "one periodic stack of amorphous Hf₀.₅Pr₀.₅O₁.₂₇N₀.₃₂ and GaN(0001), with two interfaces", "formula": "Ga120Hf20Pr20H18N134O58", "method": "Quenched from the melt with the learned potential PET-MAD, and partly relaxed in r²SCAN (our DFT code) with the channel's inner planes held. The barriers use this stack's line-up, HSE06 edges for the channel, and dielectric-dependent PBE0 edges for the vibrating glass. The channel is two mirrored halves, whose backs are capped with hydrogen and face each other across a gap.", "check_against_measurements": {"summary": "Barriers for holes were compared with 18 photoemission values from three groups, mostly of simple oxides on GaN. A change of insulator within one group's values was 0.63 eV off, against 1.03 eV for predicting no change, but among the metal oxides alone it was hardly better than predicting no change. Barriers for electrons failed the same check (1.6 eV off, no better than no change), and oxynitrides, the interface's own dipole and the other properties are unchecked.", "properties": {"barrier for holes": {"bar": "missed, with an error in a change of 0.63 eV, where 0.5 was allowed and predicting no change gives 1.03", "least_change_taken_as_resolved": "0.65 eV"}}, "failed": {"barrier for electrons": "an error in a change of 1.63 eV, against a bar of 0.50 and 1.60 for predicting no change"}}, "known_limit": "Against 12 measured cases on GaN and SiC, ten of this method's conduction edges were within about 0.8 eV, as often high as low. MgO's was about 3 eV too low, and that of an oxide of Al and Ti 1.5 eV too high. So a change in the barrier for electrons between insulators was no better than predicting none. Where our DFT code holds a lanthanide's 4f shell in the core, it uses pslibrary's PAW files with an added f projector. That projector was set by agreement with VASP, so a repeat in VASP isn't wholly independent.", "caveats": ["The learned potential treated Pr as La. DFT has Pr with its 4f shell in the core, so the edges leave out any 4f levels.", "By our own rule, a cell is partly crystallised if its cations' strongest Bragg peak is over half a perfect crystal's. Glassy ones have 0.15 to 0.4 of it, and some lie between.", "The hybrid's gaps of these glasses can miss those of real films by about 2 eV either way. Silica's is 9.9 eV against a measured 8.9 (Afanas'ev and Stesmans, 2000), and MgO's barriers on GaN are 2.3 eV for holes and 0.1 for electrons, against a measured 1.2 and 2.8 (Supardan and colleagues, 2019)."], "against_photoemission": "This very pair wasn't compared. In the check's HfO₂ on GaN, the barrier for holes is 0.31 eV above the median of 2 series of measurements (whose values span 1.3 eV). Nitrogen moves the valence edge, and this design may miss by another amount.", "quench_ps": 13.8, "partly_crystallised": false, "strongest_bragg_peak_of_the_cations": 0.402, "barriers_ev": {"electrons": 1.474, "holes": -0.352}, "r2scan_gap_at_one_k_point_ev": 1.705, "largest_force_left_ev_angstrom": 0.138, "structure_from_learned_potential": {"lattice_angstrom": [[9.567, 5.524, 0.0], [-9.567, 5.524, 0.0], [0.0, 0.0, 46.845]], "sites_fractional": [["Ga", 0.986, 0.4844, 0.6018], ["Ga", 0.1673, 0.8323, 0.591], ["Ga", 0.9992, 0.9982, 0.5898], ["Ga", 0.1623, 0.3303, 0.6003], ["Ga", 0.3354, 0.6691, 0.6004], ["Ga", 0.318, 0.1534, 0.6001], ["Ga", 0.5028, 0.4961, 0.6005], ["Ga", 0.6617, 0.8297, 0.6009], ["Ga", 0.4964, 0.9979, 0.5979], ["Ga", 0.6603, 0.3248, 0.5994], ["Ga", 0.8344, 0.6636, 0.6019], ["Ga", 0.8341, 0.1613, 0.5974], ["N", 0.1597, 0.6588, 0.5876], ["N", 0.3314, 0.9986, 0.5831], ["N", 0.1636, 0.1672, 0.5837], ["N", 0.334, 0.499, 0.5875], ["N", 0.498, 0.8319, 0.5847], ["N", 0.4901, 0.3221, 0.5869], ["N", 0.6677, 0.6655, 0.5867], ["N", 0.8289, 0.9918, 0.5844], ["N", 0.6659, 0.1626, 0.5852], ["N", 0.827, 0.4941, 0.5857], ["N", 0.9978, 0.8293, 0.5845], ["N", 0.9995, 0.3305, 0.5848], ["Ga", 0.1658, 0.6625, 0.5436], ["Ga", 0.3352, 0.002, 0.5419], ["Ga", 0.1689, 0.1696, 0.5422], ["Ga", 0.3342, 0.4999, 0.5446], ["Ga", 0.4999, 0.833, 0.5435], ["Ga", 0.4993, 0.3324, 0.5443], ["Ga", 0.6669, 0.6667, 0.5446], ["Ga", 0.83, 0.9988, 0.5423], ["Ga", 0.6666, 0.1669, 0.5434], ["Ga", 0.8327, 0.499, 0.5442], ["Ga", 0.9978, 0.8305, 0.5416], ["Ga", 0.0005, 0.3335, 0.5436], ["N", 0.0, 0.5, 0.5298], ["N", 0.1667, 0.8333, 0.5298], ["N", 0.0, 0.0, 0.5298], ["N", 0.1667, 0.3333, 0.5298], ["N", 0.3333, 0.6667, 0.5298], ["N", 0.3333, 0.1667, 0.5298], ["N", 0.5, 0.5, 0.5298], ["N", 0.6667, 0.8333, 0.5298], ["N", 0.5, 0.0, 0.5298], ["N", 0.6667, 0.3333, 0.5298], ["N", 0.8333, 0.6667, 0.5298], ["N", 0.8333, 0.1667, 0.5298], ["Ga", 0.0, 0.5, 0.4881], ["Ga", 0.1667, 0.8333, 0.4881], ["Ga", 0.0, 0.0, 0.4881], ["Ga", 0.1667, 0.3333, 0.4881], ["Ga", 0.3333, 0.6667, 0.4881], ["Ga", 0.3333, 0.1667, 0.4881], ["Ga", 0.5, 0.5, 0.4881], ["Ga", 0.6667, 0.8333, 0.4881], ["Ga", 0.5, 0.0, 0.4881], ["Ga", 0.6667, 0.3333, 0.4881], ["Ga", 0.8333, 0.6667, 0.4881], ["Ga", 0.8333, 0.1667, 0.4881], ["N", 0.1667, 0.6667, 0.4744], ["N", 0.3333, 1.0, 0.4744], ["N", 0.1667, 0.1667, 0.4744], ["N", 0.3333, 0.5, 0.4744], ["N", 0.5, 0.8333, 0.4744], ["N", 0.5, 0.3333, 0.4744], ["N", 0.6667, 0.6667, 0.4744], ["N", 0.8333, 1.0, 0.4744], ["N", 0.6667, 0.1667, 0.4744], ["N", 0.8333, 0.5, 0.4744], ["N", 0.0, 0.8333, 0.4744], ["N", 1.0, 0.3333, 0.4744], ["Ga", 0.1667, 0.6667, 0.4326], ["Ga", 0.3333, 1.0, 0.4326], ["Ga", 0.1667, 0.1667, 0.4326], ["Ga", 0.3333, 0.5, 0.4326], ["Ga", 0.5, 0.8333, 0.4326], ["Ga", 0.5, 0.3333, 0.4326], ["Ga", 0.6667, 0.6667, 0.4326], ["Ga", 0.8333, 1.0, 0.4326], ["Ga", 0.6667, 0.1667, 0.4326], ["Ga", 0.8333, 0.5, 0.4326], ["Ga", 0.0, 0.8333, 0.4326], ["Ga", 1.0, 0.3333, 0.4326], ["N", 0.0, 0.5, 0.419], ["N", 0.1667, 0.8333, 0.419], ["N", 0.0, 0.0, 0.419], ["N", 0.1667, 0.3333, 0.419], ["N", 0.3333, 0.6667, 0.419], ["N", 0.3333, 0.1667, 0.419], ["N", 0.5, 0.5, 0.419], ["N", 0.6667, 0.8333, 0.419], ["N", 0.5, 0.0, 0.419], ["N", 0.6667, 0.3333, 0.419], ["N", 0.8333, 0.6667, 0.419], ["N", 0.8333, 0.1667, 0.419], ["Ga", 0.0, 0.5, 0.3772], ["Ga", 0.1667, 0.8333, 0.3772], ["Ga", 0.0, 0.0, 0.3772], ["Ga", 0.1667, 0.3333, 0.3772], ["Ga", 0.3333, 0.6667, 0.3772], ["Ga", 0.3333, 0.1667, 0.3772], ["Ga", 0.5, 0.5, 0.3772], ["Ga", 0.6667, 0.8333, 0.3772], ["Ga", 0.5, 0.0, 0.3772], ["Ga", 0.6667, 0.3333, 0.3772], ["Ga", 0.8333, 0.6667, 0.3772], ["Ga", 0.8333, 0.1667, 0.3772], ["N", 0.1667, 0.6667, 0.3635], ["N", 0.3333, 1.0, 0.3635], ["N", 0.1667, 0.1667, 0.3635], ["N", 0.3333, 0.5, 0.3635], ["N", 0.5, 0.8333, 0.3635], ["N", 0.5, 0.3333, 0.3635], ["N", 0.6667, 0.6667, 0.3635], ["N", 0.8333, 1.0, 0.3635], ["N", 0.6667, 0.1667, 0.3635], ["N", 0.8333, 0.5, 0.3635], ["N", 0.0, 0.8333, 0.3635], ["N", 1.0, 0.3333, 0.3635], ["H", 0.3333, 1.0, 0.3417], ["H", 0.1667, 0.1667, 0.3417], ["H", 0.3333, 0.5, 0.3417], ["H", 0.5, 0.8333, 0.3417], ["H", 0.6667, 0.6667, 0.3417], ["H", 0.6667, 0.1667, 0.3417], ["H", 0.8333, 0.5, 0.3417], ["H", 0.0, 0.8333, 0.3417], ["H", 1.0, 0.3333, 0.3417], ["Ga", 0.0236, 0.5151, 0.0003], ["Ga", 0.1617, 0.8379, 0.012], ["Ga", 0.0066, 0.0025, 0.998], ["Ga", 0.1612, 0.3309, 0.0036], ["Ga", 0.3119, 0.66, 0.999], ["Ga", 0.3361, 0.1766, 0.001], ["Ga", 0.4906, 0.5158, 0.9987], ["Ga", 0.6759, 0.8422, 0.9999], ["Ga", 0.4937, 0.0011, 0.9986], ["Ga", 0.6637, 0.3434, 0.9967], ["Ga", 0.8325, 0.67, 0.9949], ["Ga", 0.8324, 0.1743, 0.9988], ["N", 0.1689, 0.6782, 0.0195], ["N", 0.333, 0.0067, 0.0143], ["N", 0.1668, 0.166, 0.015], ["N", 0.3247, 0.5029, 0.0153], ["N", 0.4952, 0.831, 0.0101], ["N", 0.501, 0.3479, 0.0125], ["N", 0.668, 0.6707, 0.0123], ["N", 0.8408, 0.0105, 0.0132], ["N", 0.6597, 0.1708, 0.0116], ["N", 0.8411, 0.5051, 0.0098], ["N", 0.9908, 0.8319, 0.0147], ["N", 0.9966, 0.3373, 0.0145], ["Ga", 0.167, 0.6652, 0.059], ["Ga", 0.3366, 0.0036, 0.0568], ["Ga", 0.1662, 0.1657, 0.056], ["Ga", 0.3331, 0.5005, 0.0561], ["Ga", 0.4989, 0.8323, 0.0541], ["Ga", 0.5012, 0.3365, 0.0546], ["Ga", 0.667, 0.6668, 0.0544], ["Ga", 0.835, 0.0023, 0.0548], ["Ga", 0.6665, 0.1683, 0.0542], ["Ga", 0.8348, 0.5013, 0.0535], ["Ga", 0.9946, 0.8327, 0.0565], ["Ga", 0.9989, 0.3334, 0.0558], ["N", 0.0, 0.5, 0.0691], ["N", 0.1667, 0.8333, 0.0691], ["N", 0.0, 0.0, 0.0691], ["N", 0.1667, 0.3333, 0.0691], ["N", 0.3333, 0.6667, 0.0691], ["N", 0.3333, 0.1667, 0.0691], ["N", 0.5, 0.5, 0.0691], ["N", 0.6667, 0.8333, 0.0691], ["N", 0.5, 0.0, 0.0691], ["N", 0.6667, 0.3333, 0.0691], ["N", 0.8333, 0.6667, 0.0691], ["N", 0.8333, 0.1667, 0.0691], ["Ga", 0.0, 0.5, 0.1109], ["Ga", 0.1667, 0.8333, 0.1109], ["Ga", 0.0, 0.0, 0.1109], ["Ga", 0.1667, 0.3333, 0.1109], ["Ga", 0.3333, 0.6667, 0.1109], ["Ga", 0.3333, 0.1667, 0.1109], ["Ga", 0.5, 0.5, 0.1109], ["Ga", 0.6667, 0.8333, 0.1109], ["Ga", 0.5, 0.0, 0.1109], ["Ga", 0.6667, 0.3333, 0.1109], ["Ga", 0.8333, 0.6667, 0.1109], ["Ga", 0.8333, 0.1667, 0.1109], ["N", 0.1667, 0.6667, 0.1245], ["N", 0.3333, 1.0, 0.1245], ["N", 0.1667, 0.1667, 0.1245], ["N", 0.3333, 0.5, 0.1245], ["N", 0.5, 0.8333, 0.1245], ["N", 0.5, 0.3333, 0.1245], ["N", 0.6667, 0.6667, 0.1245], ["N", 0.8333, 1.0, 0.1245], ["N", 0.6667, 0.1667, 0.1245], ["N", 0.8333, 0.5, 0.1245], ["N", 0.0, 0.8333, 0.1245], ["N", 1.0, 0.3333, 0.1245], ["Ga", 0.1667, 0.6667, 0.1663], ["Ga", 0.3333, 1.0, 0.1663], ["Ga", 0.1667, 0.1667, 0.1663], ["Ga", 0.3333, 0.5, 0.1663], ["Ga", 0.5, 0.8333, 0.1663], ["Ga", 0.5, 0.3333, 0.1663], ["Ga", 0.6667, 0.6667, 0.1663], ["Ga", 0.8333, 1.0, 0.1663], ["Ga", 0.6667, 0.1667, 0.1663], ["Ga", 0.8333, 0.5, 0.1663], ["Ga", 0.0, 0.8333, 0.1663], ["Ga", 1.0, 0.3333, 0.1663], ["N", 0.0, 0.5, 0.18], ["N", 0.1667, 0.8333, 0.18], ["N", 0.0, 0.0, 0.18], ["N", 0.1667, 0.3333, 0.18], ["N", 0.3333, 0.6667, 0.18], ["N", 0.3333, 0.1667, 0.18], ["N", 0.5, 0.5, 0.18], ["N", 0.6667, 0.8333, 0.18], ["N", 0.5, 0.0, 0.18], ["N", 0.6667, 0.3333, 0.18], ["N", 0.8333, 0.6667, 0.18], ["N", 0.8333, 0.1667, 0.18], ["Ga", 0.0, 0.5, 0.2218], ["Ga", 0.1667, 0.8333, 0.2218], ["Ga", 0.0, 0.0, 0.2218], ["Ga", 0.1667, 0.3333, 0.2218], ["Ga", 0.3333, 0.6667, 0.2218], ["Ga", 0.3333, 0.1667, 0.2218], ["Ga", 0.5, 0.5, 0.2218], ["Ga", 0.6667, 0.8333, 0.2218], ["Ga", 0.5, 0.0, 0.2218], ["Ga", 0.6667, 0.3333, 0.2218], ["Ga", 0.8333, 0.6667, 0.2218], ["Ga", 0.8333, 0.1667, 0.2218], ["N", 0.1667, 0.6667, 0.2354], ["N", 0.3333, 1.0, 0.2354], ["N", 0.1667, 0.1667, 0.2354], ["N", 0.3333, 0.5, 0.2354], ["N", 0.5, 0.8333, 0.2354], ["N", 0.5, 0.3333, 0.2354], ["N", 0.6667, 0.6667, 0.2354], ["N", 0.8333, 1.0, 0.2354], ["N", 0.6667, 0.1667, 0.2354], ["N", 0.8333, 0.5, 0.2354], ["N", 0.0, 0.8333, 0.2354], ["N", 1.0, 0.3333, 0.2354], ["H", 0.3333, 1.0, 0.2572], ["H", 0.1667, 0.1667, 0.2572], ["H", 0.3333, 0.5, 0.2572], ["H", 0.5, 0.8333, 0.2572], ["H", 0.6667, 0.6667, 0.2572], ["H", 0.6667, 0.1667, 0.2572], ["H", 0.8333, 0.5, 0.2572], ["H", 0.0, 0.8333, 0.2572], ["H", 1.0, 0.3333, 0.2572], ["O", 0.5477, 0.2392, 0.874], ["O", 0.1801, 0.0546, 0.8336], ["O", 0.4615, 0.9969, 0.636], ["Pr", 0.1965, 0.8841, 0.9414], ["O", 0.436, 0.5111, 0.7145], ["O", 0.2229, 0.3378, 0.8352], ["O", 0.7069, 0.03, 0.9013], ["Hf", 0.505, 0.8708, 0.6615], ["N", 0.0173, 0.6522, 0.7185], ["O", 0.3811, 0.9158, 0.8977], ["N", 0.1417, 0.7635, 0.852], ["O", 0.2813, 0.5922, 0.8589], ["Pr", 0.1088, 0.1445, 0.7945], ["O", 0.0027, 0.1161, 0.9162], ["O", 0.3087, 0.3683, 0.9179], ["O", 0.3483, 0.6906, 0.6396], ["O", 0.2361, 0.0739, 0.635], ["N", 0.8653, 0.6661, 0.6412], ["O", 0.1658, 0.3079, 0.6387], ["Pr", 0.4789, 0.8312, 0.7928], ["O", 0.8273, 0.1955, 0.96], ["Pr", 0.5148, 0.1797, 0.9274], ["Hf", 0.6747, 0.4586, 0.8555], ["O", 0.6467, 0.8538, 0.639], ["N", 0.2824, 0.2161, 0.7612], ["Pr", 0.4276, 0.1129, 0.7641], ["Hf", 0.7991, 0.5105, 0.7281], ["O", 0.1748, 0.5548, 0.6869], ["O", 0.2247, 0.6529, 0.7824], ["Hf", 0.9625, 0.727, 0.8754], ["Hf", 0.7868, 0.1186, 0.8096], ["O", 0.7885, 0.8993, 0.7138], ["Pr", 0.3535, 0.0721, 0.6723], ["O", 0.7885, 0.5493, 0.8934], ["Hf", 0.8638, 0.8595, 0.9359], ["O", 0.5289, 0.4914, 0.6403], ["Pr", 0.0197, 0.1044, 0.6687], ["O", 0.8076, 0.692, 0.743], ["Hf", 0.6293, 0.6977, 0.7198], ["O", 0.314, 0.8578, 0.6832], ["O", 0.4541, 0.5691, 0.9619], ["Pr", 0.3553, 0.029, 0.8516], ["Hf", 0.7108, 0.1923, 0.8685], ["O", 0.812, 0.6733, 0.8437], ["Pr", 0.1158, 0.7895, 0.7991], ["N", 0.9816, 0.2997, 0.8005], ["Pr", 0.8934, 0.5049, 0.9349], ["O", 0.1578, 0.3089, 0.9647], ["O", 0.3468, 0.1745, 0.9615], ["Pr", 0.0725, 0.6778, 0.665], ["O", 0.5403, 0.6939, 0.8246], ["O", 0.6692, 0.7561, 0.91], ["O", 0.0966, 0.9407, 0.6939], ["Hf", 0.2772, 0.3444, 0.7311], ["O", 0.5086, 0.7678, 0.6976], ["O", 0.6428, 0.3846, 0.7557], ["N", 0.1445, 0.4181, 0.7402], ["Pr", 0.5415, 0.8551, 0.933], ["Hf", 0.3954, 0.5162, 0.844], ["Hf", 0.0103, 0.4111, 0.7091], ["O", 0.6848, 0.5615, 0.6984], ["O", 0.9966, 0.8994, 0.7755], ["Hf", 0.231, 0.4882, 0.9395], ["N", 0.8382, 0.683, 0.9541], ["O", 0.8124, 0.4208, 0.6882], ["O", 0.5734, 0.7109, 0.7594], ["O", 0.2237, 0.2526, 0.6934], ["Hf", 0.7301, 0.3873, 0.7945], ["N", 0.1622, 0.5874, 0.9683], ["Pr", 0.5642, 0.5267, 0.9237], ["O", 0.6659, 0.1818, 0.7877], ["Hf", 0.7042, 0.5045, 0.6589], ["O", 0.0471, 0.4066, 0.9192], ["O", 0.942, 0.8803, 0.8916], ["O", 0.8477, 0.1473, 0.6358], ["Pr", 0.033, 0.4366, 0.8424], ["Hf", 0.19, 0.1776, 0.9381], ["Pr", 0.333, 0.4907, 0.6658], ["O", 0.6486, 0.3683, 0.9571], ["O", 0.6014, 0.4401, 0.8153], ["Hf", 0.0405, 0.4617, 0.7725], ["O", 0.6204, 0.0772, 0.6827], ["Hf", 0.2441, 0.7232, 0.8857], ["O", 0.3634, 0.9639, 0.8041], ["Pr", 0.7592, 0.7458, 0.7889], ["O", 0.9225, 0.2403, 0.871], ["N", 0.0507, 0.982, 0.9594], ["Pr", 0.2953, 0.7385, 0.7263], ["Pr", 0.0808, 0.131, 0.868], ["O", 0.657, 0.3142, 0.6399], ["O", 0.4532, 0.9831, 0.959], ["O", 0.7267, 0.8823, 0.9614], ["Pr", 0.7089, 0.8629, 0.8628], ["O", 0.9624, 0.4534, 0.6403], ["N", 0.9135, 0.2198, 0.6924], ["Pr", 0.7259, 0.0508, 0.7284], ["O", 0.5148, 0.4931, 0.8716], ["O", 0.754, 0.2849, 0.91], ["Hf", 0.8834, 0.2043, 0.9202], ["O", 0.8758, 0.3732, 0.7425], ["O", 0.3473, 0.6591, 0.9151], ["Hf", 0.0302, 0.8393, 0.7306], ["O", 0.7416, 0.9701, 0.7818], ["N", 0.0793, 0.6999, 0.9092], ["O", 0.491, 0.9411, 0.748], ["N", 0.785, 0.3607, 0.8404], ["O", 0.2513, 0.0791, 0.9086], ["N", 0.6315, 0.0229, 0.8413], ["Hf", 0.788, 0.2456, 0.6623], ["O", 0.2149, 0.8932, 0.7486], ["O", 0.8916, 0.0183, 0.8337], ["N", 0.9258, 0.5526, 0.7888]]}, "structure_after_r2scan": {"lattice_angstrom": [[9.567, 5.524, 0.0], [-9.567, 5.524, 0.0], [0.0, 0.0, 46.845]], "sites_fractional": [["Ga", 0.9895, 0.4848, 0.6021], ["Ga", 0.1693, 0.8342, 0.593], ["Ga", 0.0019, 0.9981, 0.5913], ["Ga", 0.1649, 0.3308, 0.6007], ["Ga", 0.3377, 0.6682, 0.6013], ["Ga", 0.3178, 0.1523, 0.6002], ["Ga", 0.5053, 0.4956, 0.6009], ["Ga", 0.6626, 0.8298, 0.6008], ["Ga", 0.4974, 0.9971, 0.5983], ["Ga", 0.6634, 0.3236, 0.5997], ["Ga", 0.8362, 0.6615, 0.6023], ["Ga", 0.8373, 0.1609, 0.598], ["N", 0.1628, 0.6607, 0.5879], ["N", 0.333, 0.9989, 0.5832], ["N", 0.1647, 0.1674, 0.5836], ["N", 0.3368, 0.4991, 0.5874], ["N", 0.4982, 0.8311, 0.5847], ["N", 0.4924, 0.3215, 0.5872], ["N", 0.6695, 0.6649, 0.5868], ["N", 0.8313, 0.9914, 0.5845], ["N", 0.6683, 0.1612, 0.5854], ["N", 0.8292, 0.4927, 0.5856], ["N", 0.9992, 0.8288, 0.5847], ["N", 0.0019, 0.3302, 0.5848], ["Ga", 0.1661, 0.6633, 0.5442], ["Ga", 0.335, 0.0016, 0.5423], ["Ga", 0.1685, 0.1694, 0.5425], ["Ga", 0.3344, 0.5001, 0.545], ["Ga", 0.4996, 0.8328, 0.5438], ["Ga", 0.4993, 0.3321, 0.5447], ["Ga", 0.6671, 0.6666, 0.5449], ["Ga", 0.8308, 0.9987, 0.5428], ["Ga", 0.667, 0.1666, 0.5438], ["Ga", 0.8329, 0.4988, 0.5445], ["Ga", 0.9981, 0.8306, 0.5423], ["Ga", 0.0009, 0.3335, 0.5439], ["N", 0.0, 0.5, 0.5298], ["N", 0.1667, 0.8333, 0.5298], ["N", 0.0, 0.0, 0.5298], ["N", 0.1667, 0.3333, 0.5298], ["N", 0.3333, 0.6667, 0.5298], ["N", 0.3333, 0.1667, 0.5298], ["N", 0.5, 0.5, 0.5298], ["N", 0.6667, 0.8333, 0.5298], ["N", 0.5, 0.0, 0.5298], ["N", 0.6667, 0.3333, 0.5298], ["N", 0.8333, 0.6667, 0.5298], ["N", 0.8333, 0.1667, 0.5298], ["Ga", 0.0, 0.5, 0.4881], ["Ga", 0.1667, 0.8333, 0.4881], ["Ga", 0.0, 0.0, 0.4881], ["Ga", 0.1667, 0.3333, 0.4881], ["Ga", 0.3333, 0.6667, 0.4881], ["Ga", 0.3333, 0.1667, 0.4881], ["Ga", 0.5, 0.5, 0.4881], ["Ga", 0.6667, 0.8333, 0.4881], ["Ga", 0.5, 0.0, 0.4881], ["Ga", 0.6667, 0.3333, 0.4881], ["Ga", 0.8333, 0.6667, 0.4881], ["Ga", 0.8333, 0.1667, 0.4881], ["N", 0.1667, 0.6667, 0.4744], ["N", 0.3333, 1.0, 0.4744], ["N", 0.1667, 0.1667, 0.4744], ["N", 0.3333, 0.5, 0.4744], ["N", 0.5, 0.8333, 0.4744], ["N", 0.5, 0.3333, 0.4744], ["N", 0.6667, 0.6667, 0.4744], ["N", 0.8333, 1.0, 0.4744], ["N", 0.6667, 0.1667, 0.4744], ["N", 0.8333, 0.5, 0.4744], ["N", 0.0, 0.8333, 0.4744], ["N", 1.0, 0.3333, 0.4744], ["Ga", 0.1667, 0.6667, 0.4326], ["Ga", 0.3333, 1.0, 0.4326], ["Ga", 0.1667, 0.1667, 0.4326], ["Ga", 0.3333, 0.5, 0.4326], ["Ga", 0.5, 0.8333, 0.4326], ["Ga", 0.5, 0.3333, 0.4326], ["Ga", 0.6667, 0.6667, 0.4326], ["Ga", 0.8333, 1.0, 0.4326], ["Ga", 0.6667, 0.1667, 0.4326], ["Ga", 0.8333, 0.5, 0.4326], ["Ga", 0.0, 0.8333, 0.4326], ["Ga", 1.0, 0.3333, 0.4326], ["N", 0.0, 0.5, 0.419], ["N", 0.1667, 0.8333, 0.419], ["N", 0.0, 0.0, 0.419], ["N", 0.1667, 0.3333, 0.419], ["N", 0.3333, 0.6667, 0.419], ["N", 0.3333, 0.1667, 0.419], ["N", 0.5, 0.5, 0.419], ["N", 0.6667, 0.8333, 0.419], ["N", 0.5, 0.0, 0.419], ["N", 0.6667, 0.3333, 0.419], ["N", 0.8333, 0.6667, 0.419], ["N", 0.8333, 0.1667, 0.419], ["Ga", 0.0, 0.5, 0.3772], ["Ga", 0.1667, 0.8333, 0.3772], ["Ga", 0.0, 0.0, 0.3772], ["Ga", 0.1667, 0.3333, 0.3772], ["Ga", 0.3333, 0.6667, 0.3772], ["Ga", 0.3333, 0.1667, 0.3772], ["Ga", 0.5, 0.5, 0.3772], ["Ga", 0.6667, 0.8333, 0.3772], ["Ga", 0.5, 0.0, 0.3772], ["Ga", 0.6667, 0.3333, 0.3772], ["Ga", 0.8333, 0.6667, 0.3772], ["Ga", 0.8333, 0.1667, 0.3772], ["N", 0.1667, 0.6667, 0.3635], ["N", 0.3333, 1.0, 0.3635], ["N", 0.1667, 0.1667, 0.3635], ["N", 0.3333, 0.5, 0.3635], ["N", 0.5, 0.8333, 0.3635], ["N", 0.5, 0.3333, 0.3635], ["N", 0.6667, 0.6667, 0.3635], ["N", 0.8333, 1.0, 0.3635], ["N", 0.6667, 0.1667, 0.3635], ["N", 0.8333, 0.5, 0.3635], ["N", 0.0, 0.8333, 0.3635], ["N", 1.0, 0.3333, 0.3635], ["H", 0.3333, 1.0, 0.3417], ["H", 0.1667, 0.1667, 0.3417], ["H", 0.3333, 0.5, 0.3417], ["H", 0.5, 0.8333, 0.3417], ["H", 0.6667, 0.6667, 0.3417], ["H", 0.6667, 0.1667, 0.3417], ["H", 0.8333, 0.5, 0.3417], ["H", 0.0, 0.8333, 0.3417], ["H", 1.0, 0.3333, 0.3417], ["Ga", 0.0264, 0.514, 0.9998], ["Ga", 0.1636, 0.8375, 0.0117], ["Ga", 0.0101, 0.0022, 0.9973], ["Ga", 0.1645, 0.3301, 0.003], ["Ga", 0.3145, 0.6594, 0.999], ["Ga", 0.3393, 0.1763, 0.0002], ["Ga", 0.4934, 0.5155, 0.9984], ["Ga", 0.6787, 0.8418, 0.9994], ["Ga", 0.497, 0.0003, 0.998], ["Ga", 0.6662, 0.3437, 0.9956], ["Ga", 0.834, 0.6687, 0.9947], ["Ga", 0.8363, 0.1743, 0.9982], ["N", 0.1707, 0.6778, 0.0193], ["N", 0.3357, 0.0058, 0.0139], ["N", 0.1702, 0.1656, 0.0147], ["N", 0.3273, 0.5023, 0.0151], ["N", 0.4985, 0.8311, 0.0103], ["N", 0.5041, 0.3478, 0.0122], ["N", 0.6701, 0.6707, 0.0123], ["N", 0.8436, 0.0105, 0.0129], ["N", 0.663, 0.171, 0.011], ["N", 0.8431, 0.504, 0.0097], ["N", 0.9928, 0.8312, 0.0145], ["N", 0.0003, 0.3369, 0.0143], ["Ga", 0.167, 0.6653, 0.0588], ["Ga", 0.337, 0.0037, 0.0564], ["Ga", 0.1665, 0.1657, 0.0556], ["Ga", 0.3333, 0.5003, 0.0558], ["Ga", 0.4994, 0.8322, 0.0538], ["Ga", 0.5017, 0.3367, 0.0543], ["Ga", 0.6672, 0.6668, 0.0542], ["Ga", 0.8355, 0.0024, 0.0545], ["Ga", 0.6668, 0.1683, 0.0538], ["Ga", 0.835, 0.501, 0.0532], ["Ga", 0.9945, 0.8326, 0.0562], ["Ga", 0.9993, 0.3333, 0.0554], ["N", 0.0, 0.5, 0.0691], ["N", 0.1667, 0.8333, 0.0691], ["N", 0.0, 0.0, 0.0691], ["N", 0.1667, 0.3333, 0.0691], ["N", 0.3333, 0.6667, 0.0691], ["N", 0.3333, 0.1667, 0.0691], ["N", 0.5, 0.5, 0.0691], ["N", 0.6667, 0.8333, 0.0691], ["N", 0.5, 0.0, 0.0691], ["N", 0.6667, 0.3333, 0.0691], ["N", 0.8333, 0.6667, 0.0691], ["N", 0.8333, 0.1667, 0.0691], ["Ga", 0.0, 0.5, 0.1109], ["Ga", 0.1667, 0.8333, 0.1109], ["Ga", 0.0, 0.0, 0.1109], ["Ga", 0.1667, 0.3333, 0.1109], ["Ga", 0.3333, 0.6667, 0.1109], ["Ga", 0.3333, 0.1667, 0.1109], ["Ga", 0.5, 0.5, 0.1109], ["Ga", 0.6667, 0.8333, 0.1109], ["Ga", 0.5, 0.0, 0.1109], ["Ga", 0.6667, 0.3333, 0.1109], ["Ga", 0.8333, 0.6667, 0.1109], ["Ga", 0.8333, 0.1667, 0.1109], ["N", 0.1667, 0.6667, 0.1245], ["N", 0.3333, 1.0, 0.1245], ["N", 0.1667, 0.1667, 0.1245], ["N", 0.3333, 0.5, 0.1245], ["N", 0.5, 0.8333, 0.1245], ["N", 0.5, 0.3333, 0.1245], ["N", 0.6667, 0.6667, 0.1245], ["N", 0.8333, 1.0, 0.1245], ["N", 0.6667, 0.1667, 0.1245], ["N", 0.8333, 0.5, 0.1245], ["N", 0.0, 0.8333, 0.1245], ["N", 1.0, 0.3333, 0.1245], ["Ga", 0.1667, 0.6667, 0.1663], ["Ga", 0.3333, 1.0, 0.1663], ["Ga", 0.1667, 0.1667, 0.1663], ["Ga", 0.3333, 0.5, 0.1663], ["Ga", 0.5, 0.8333, 0.1663], ["Ga", 0.5, 0.3333, 0.1663], ["Ga", 0.6667, 0.6667, 0.1663], ["Ga", 0.8333, 1.0, 0.1663], ["Ga", 0.6667, 0.1667, 0.1663], ["Ga", 0.8333, 0.5, 0.1663], ["Ga", 0.0, 0.8333, 0.1663], ["Ga", 1.0, 0.3333, 0.1663], ["N", 0.0, 0.5, 0.18], ["N", 0.1667, 0.8333, 0.18], ["N", 0.0, 0.0, 0.18], ["N", 0.1667, 0.3333, 0.18], ["N", 0.3333, 0.6667, 0.18], ["N", 0.3333, 0.1667, 0.18], ["N", 0.5, 0.5, 0.18], ["N", 0.6667, 0.8333, 0.18], ["N", 0.5, 0.0, 0.18], ["N", 0.6667, 0.3333, 0.18], ["N", 0.8333, 0.6667, 0.18], ["N", 0.8333, 0.1667, 0.18], ["Ga", 0.0, 0.5, 0.2218], ["Ga", 0.1667, 0.8333, 0.2218], ["Ga", 0.0, 0.0, 0.2218], ["Ga", 0.1667, 0.3333, 0.2218], ["Ga", 0.3333, 0.6667, 0.2218], ["Ga", 0.3333, 0.1667, 0.2218], ["Ga", 0.5, 0.5, 0.2218], ["Ga", 0.6667, 0.8333, 0.2218], ["Ga", 0.5, 0.0, 0.2218], ["Ga", 0.6667, 0.3333, 0.2218], ["Ga", 0.8333, 0.6667, 0.2218], ["Ga", 0.8333, 0.1667, 0.2218], ["N", 0.1667, 0.6667, 0.2354], ["N", 0.3333, 1.0, 0.2354], ["N", 0.1667, 0.1667, 0.2354], ["N", 0.3333, 0.5, 0.2354], ["N", 0.5, 0.8333, 0.2354], ["N", 0.5, 0.3333, 0.2354], ["N", 0.6667, 0.6667, 0.2354], ["N", 0.8333, 1.0, 0.2354], ["N", 0.6667, 0.1667, 0.2354], ["N", 0.8333, 0.5, 0.2354], ["N", 0.0, 0.8333, 0.2354], ["N", 1.0, 0.3333, 0.2354], ["H", 0.3333, 1.0, 0.2572], ["H", 0.1667, 0.1667, 0.2572], ["H", 0.3333, 0.5, 0.2572], ["H", 0.5, 0.8333, 0.2572], ["H", 0.6667, 0.6667, 0.2572], ["H", 0.6667, 0.1667, 0.2572], ["H", 0.8333, 0.5, 0.2572], ["H", 0.0, 0.8333, 0.2572], ["H", 1.0, 0.3333, 0.2572], ["O", 0.5495, 0.2298, 0.8737], ["O", 0.1831, 0.042, 0.8326], ["O", 0.4586, 0.9933, 0.636], ["Pr", 0.2047, 0.8856, 0.9412], ["O", 0.4438, 0.5202, 0.7144], ["O", 0.2478, 0.328, 0.8352], ["O", 0.7143, 0.0264, 0.9012], ["Hf", 0.509, 0.8749, 0.6625], ["N", 0.021, 0.6701, 0.7175], ["O", 0.3911, 0.9129, 0.8973], ["N", 0.1486, 0.7571, 0.8518], ["O", 0.2807, 0.5815, 0.86], ["Pr", 0.1311, 0.1485, 0.7935], ["O", 0.0172, 0.1227, 0.9148], ["O", 0.318, 0.3695, 0.9176], ["O", 0.3523, 0.6831, 0.6406], ["O", 0.2213, 0.0628, 0.6336], ["N", 0.8684, 0.6585, 0.6413], ["O", 0.178, 0.3104, 0.6389], ["Pr", 0.4981, 0.8366, 0.7931], ["O", 0.8415, 0.2007, 0.9595], ["Pr", 0.5195, 0.1735, 0.9261], ["Hf", 0.6833, 0.4602, 0.8545], ["O", 0.6447, 0.855, 0.6383], ["N", 0.3111, 0.2179, 0.7612], ["Pr", 0.4555, 0.1167, 0.7649], ["Hf", 0.8135, 0.5093, 0.7274], ["O", 0.1817, 0.5439, 0.6912], ["O", 0.2495, 0.6563, 0.7786], ["Hf", 0.9706, 0.7305, 0.8748], ["Hf", 0.8066, 0.1153, 0.81], ["O", 0.8333, 0.8844, 0.7168], ["Pr", 0.3382, 0.0634, 0.6733], ["O", 0.8004, 0.549, 0.8921], ["Hf", 0.8671, 0.8558, 0.9357], ["O", 0.5351, 0.4911, 0.6404], ["Pr", 0.0376, 0.1057, 0.6684], ["O", 0.8052, 0.6718, 0.7469], ["Hf", 0.6431, 0.6897, 0.722], ["O", 0.3169, 0.8499, 0.6823], ["O", 0.4597, 0.5677, 0.9618], ["Pr", 0.3603, 0.0217, 0.8515], ["Hf", 0.7133, 0.1842, 0.8678], ["O", 0.819, 0.6801, 0.8438], ["Pr", 0.1322, 0.7935, 0.7979], ["N", 0.006, 0.2962, 0.8033], ["Pr", 0.8985, 0.5026, 0.9332], ["O", 0.1666, 0.308, 0.9643], ["O", 0.3532, 0.1725, 0.9611], ["Pr", 0.0714, 0.6626, 0.6681], ["O", 0.5496, 0.6929, 0.826], ["O", 0.6749, 0.7525, 0.91], ["O", 0.1063, 0.9497, 0.6922], ["Hf", 0.3003, 0.3366, 0.7308], ["O", 0.554, 0.7972, 0.6995], ["O", 0.6639, 0.3722, 0.755], ["N", 0.1437, 0.368, 0.7433], ["Pr", 0.5484, 0.8542, 0.9313], ["Hf", 0.4012, 0.5134, 0.8452], ["Hf", 0.0275, 0.387, 0.7126], ["O", 0.69, 0.5524, 0.699], ["O", 0.0057, 0.897, 0.7757], ["Hf", 0.2364, 0.4859, 0.9389], ["N", 0.8375, 0.6789, 0.9539], ["O", 0.8265, 0.4204, 0.6878], ["O", 0.5868, 0.7157, 0.7602], ["O", 0.257, 0.2489, 0.6917], ["Hf", 0.7562, 0.3889, 0.7948], ["N", 0.1669, 0.5854, 0.9682], ["Pr", 0.5734, 0.5255, 0.924], ["O", 0.6867, 0.1822, 0.7886], ["Hf", 0.7078, 0.4984, 0.6593], ["O", 0.0541, 0.4091, 0.918], ["O", 0.9471, 0.8824, 0.891], ["O", 0.8587, 0.1466, 0.636], ["Pr", 0.0333, 0.4427, 0.843], ["Hf", 0.1988, 0.1773, 0.9368], ["Pr", 0.3428, 0.4915, 0.6667], ["O", 0.6528, 0.3679, 0.9559], ["O", 0.6347, 0.4573, 0.8131], ["Hf", 0.0708, 0.4581, 0.7751], ["O", 0.6281, 0.0769, 0.6818], ["Hf", 0.2489, 0.7197, 0.8859], ["O", 0.3769, 0.9612, 0.8043], ["Pr", 0.7703, 0.7503, 0.7915], ["O", 0.9259, 0.2334, 0.8702], ["N", 0.0558, 0.9809, 0.9589], ["Pr", 0.2965, 0.7526, 0.7279], ["Pr", 0.084, 0.1282, 0.8657], ["O", 0.6664, 0.3125, 0.6397], ["O", 0.4595, 0.9797, 0.9584], ["O", 0.7318, 0.8815, 0.9611], ["Pr", 0.7165, 0.8568, 0.8626], ["O", 0.9725, 0.4472, 0.6401], ["N", 0.9164, 0.2035, 0.6934], ["Pr", 0.7254, 0.0164, 0.7256], ["O", 0.5259, 0.492, 0.872], ["O", 0.7599, 0.2815, 0.9094], ["Hf", 0.8921, 0.2038, 0.9191], ["O", 0.9143, 0.3997, 0.7444], ["O", 0.3536, 0.6574, 0.9153], ["Hf", 0.0243, 0.8491, 0.7302], ["O", 0.7568, 0.9711, 0.7807], ["N", 0.0859, 0.7035, 0.9092], ["O", 0.5025, 0.9418, 0.7472], ["N", 0.7864, 0.3542, 0.8408], ["O", 0.263, 0.0776, 0.9084], ["N", 0.6422, 0.016, 0.8403], ["Hf", 0.7995, 0.2447, 0.6631], ["O", 0.2222, 0.9034, 0.7468], ["O", 0.8991, 0.0065, 0.8324], ["N", 0.9621, 0.543, 0.7955]]}, "definitions": "The barrier for holes is the channel's valence edge less the insulator's, and that for electrons is the insulator's conduction edge less the channel's. By our own rule, the glass's valence edge passes over one filled level for every 20 anions, which in oxides usually puts it 0.2 to 0.7 eV under the highest, and with nitrogen can put it further. Its conduction edge passes over up to as many empty levels that are spread over fewer than ten atoms.", "run_times": ["r²SCAN and HSE06 on the channel's crystal in our DFT code (4 atoms): 11 s on 16 vCPUs (Intel Xeon).", "melt, quench and vibrations of the glass with PET-MAD, 6 runs (98 atoms): 1,657 to 2,570 s each on 4 vCPUs (AMD EPYC).", "r²SCAN relaxation of the glass in our DFT code, 6 runs (98 atoms): 226 to 1,152 s each on 16 vCPUs (Intel Xeon).", "levels of the glass in our DFT code, once with HSE06 and twice with dielectric-dependent PBE0, 6 runs (98 atoms): 618 to 1,307 s each on 16 vCPUs (Intel Xeon).", "melt and quench of the insulator on the channel with PET-MAD, 10 runs (280 atoms): 1,092 to 2,115 s each on 16 vCPUs (AMD EPYC).", "r²SCAN relaxation of the stack in our DFT code, 10 runs (370 atoms): 598 to 1,715 s each on 16 vCPUs (Intel Xeon)."]}